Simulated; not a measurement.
{"subject": "Segregation of H as an interstitial to the (11-21) twin boundary of TaN (WC type)", "series": ["Guests as interstitials at the (11-21) twin boundary of TaN (WC type), in which the guest changes", "H as an interstitial at the grain boundaries of TaN (WC type), in which the boundary changes"], "method": "Plane-wave PAW r²SCAN, at a cutoff of 510 eV, with no spin–orbit coupling, zero-point energy or entropy. The periodic cell has 176 sites and one guest for every 0.66 nm² of the boundary, 8.2 Å from its images. Its size is fixed, and its second boundary, whose atoms are held, is 14.7 Å away. The learned potential PET-MAD proposed forms at the boundary from 66 starts. r²SCAN relaxed 5 of those forms, mostly the likeliest to be lowest. The perfect crystal, in a cell of 128 sites, was searched likewise. Throughout, the perfect crystal included, the guest is an added atom. It may prefer another sort of site, which isn't compared here. A guest beside a vacancy wasn't tried, and a large one may lie lower there. Relaxations ran to 0.015 eV/Å, looser than the program's default, on 6 k-points with a Gaussian smearing of 0.25 eV. Each energy is a single point on 31 k-points, at a smearing of 0.15 eV, with a search for lower electronic states, extrapolated to no smearing. In those the program solves a few k-points and interpolates to the rest, which isn't its default, and the search's trials take a coarser mesh. The other cells' meshes are about as dense. The other methods are such single points on r²SCAN's lowest structures, scaled to their own volume of TaN: PBEsol (480 eV, lengths × 0.9954) and RPBE (480 eV, lengths × 1.0098). Neighbours are an element's atoms up to 1.25 times as far as its nearest. A segregation energy is a form's energy less that of the guest's lowest form in the perfect crystal, so a negative one means that the boundary binds it. Whether the guest would dissolve or precipitate isn't tested.", "known_errors": "In our tests on 6 cases in conducting compounds, twice the area moved the lowest segregation energy by 0.03 eV on average (3% of the mean size, and at most 0.05 eV), and the change in the work of separation by 0.02 eV on average (2% of the mean size, and at most 0.03 eV). Harder searches on other potentials found a form over 0.05 eV lower, in the bulk or at the boundary, in 1 of 20 random cases, and on the faces in 1 of 20. The wider cells were of NiAl, RuAl and TiN, the searches were in those, ZrN and TaN, and neither had a silicide or an antisite. An added guest in a conducting compound has many forms. ", "lab_check": "Too few measurements could be compared to pass or fail our segregation energies in conducting compounds. Against the only one, a loosely measured free energy in NiAl, r²SCAN bound the guest too strongly, by 438% of the measured size.", "clean_boundary": {"method": "r²SCAN", "crystal": "WC type", "disorientation_deg": 78.97, "energy_J_m2": 2.446, "excess_volume_A": 0.28, "work_of_separation_J_m2": 4.79, "roomiest_hole_radius_A": 1.85, "roomiest_hole_radius_in_the_bulk_A": 1.84, "repeat_in_coincidence_cells": 1, "found_by": "A search of 649 trials on interatomic potentials, ranked by the learned PET-MAD, varied the grains' slide, the boundary's number of atoms and its repeat, at the crystal's composition. r²SCAN relaxed the lowest candidates, and this is the lowest of those that ended soundly, or the simplest that ties with it."}, "in_the_perfect_crystal": [{"form": "interstitial", "r²SCAN": {"nearest_site_of_the_clean_cell_A": 1.69, "guest_to_neighbours_A": {"Ta": [1.76, 1.76, 1.76], "N": [2.25, 2.25, 2.25, 2.25, 2.25, 2.25]}, "guest_Voronoi_volume_A3": 7.1, "largest_move_of_the_host_A": 0.07, "guest_Bader_charge_e": -0.49}}], "at_the_boundary": [{"form": "interstitial, 0.8 Å from the plane", "such_places_per_nm2": 12.15, "r²SCAN": {"nearest_site_of_the_clean_cell_A": 1.68, "guest_to_neighbours_A": {"Ta": [1.77, 1.78, 1.81], "N": [2.18, 2.24, 2.26, 2.27, 2.47]}, "guest_Voronoi_volume_A3": 7.7, "largest_move_of_the_host_A": 0.09, "guest_Bader_charge_e": -0.51, "segregation_energy_eV": -0.16}}, {"form": "interstitial, 3.4 Å from the plane", "such_places_per_nm2": 12.15, "r²SCAN": {"nearest_site_of_the_clean_cell_A": 1.69, "guest_to_neighbours_A": {"Ta": [1.77, 1.77, 1.78], "N": [2.21, 2.22, 2.23, 2.23, 2.26, 2.29]}, "guest_Voronoi_volume_A3": 7.1, "largest_move_of_the_host_A": 0.08, "guest_Bader_charge_e": -0.48, "segregation_energy_eV": -0.03}}, {"form": "interstitial, 2.1 Å from the plane", "such_places_per_nm2": 12.15, "r²SCAN": {"nearest_site_of_the_clean_cell_A": 1.66, "guest_to_neighbours_A": {"Ta": [1.75, 1.75, 1.77], "N": [2.19, 2.2, 2.26, 2.29, 2.3, 2.31]}, "guest_Voronoi_volume_A3": 7.1, "largest_move_of_the_host_A": 0.09, "guest_Bader_charge_e": -0.49, "segregation_energy_eV": 0.07}}, {"form": "interstitial, 0.6 Å from the plane", "such_places_per_nm2": 12.15, "r²SCAN": {"nearest_site_of_the_clean_cell_A": 0.99, "guest_to_neighbours_A": {"N": [1.03]}, "guest_Voronoi_volume_A3": 8.2, "largest_move_of_the_host_A": 0.17, "guest_Bader_charge_e": 0.3, "segregation_energy_eV": 0.59}}], "lowest_form": {"segregation_energy_eV": {"r²SCAN": -0.16, "PBEsol": -0.14, "RPBE": -0.18}, "agreement": "The methods agree on the sign. In r²SCAN, PBEsol and RPBE the boundary binds the guest. They span 0.04 eV, or 22% of the largest."}, "cohesion": {"method": "The cell is parted at a weak cut, though not the weakest, by 13 Å of vacuum, with a dipole correction, and relaxed. The change in the work of separation is the guest's energy on the faces less that in its lowest form at the boundary (Rice and Wang's measure), so a positive one strengthens it and a negative one embrittles it. This is ideal brittle parting, with no plasticity, and it matters only as far as the guest gathers there. r²SCAN relaxed 4 of the potential's forms on the faces.", "lab_check": "Too few measurements could be compared to pass or fail our changes to cohesion in conducting compounds. r²SCAN had the right sign for 0 of 2 guests that mechanical tests find to strengthen NiAl's boundaries, or for 2 of 2 with the guest left where the cut finds it. No other compound was checked.", "doubts": ["Some of these results are doubtful; see the notes after them."], "with_the_guest_in_its_lowest_form_on_or_just_under_either_face": {"form": "added, 0.5 Å beyond the outermost plane of a face that ends in Ta", "r²SCAN": {"guest_to_neighbours_A": {"Ta": [1.97, 2.16, 2.26], "N": [2.59, 2.72, 2.89, 2.96]}, "largest_move_of_the_host_A": 0.06, "guest_Bader_charge_e": -0.59, "change_in_work_function_eV": -0.03, "segregation_energy_eV": -1.9}, "change_in_work_of_separation_eV_per_guest": {"r²SCAN": -1.74, "PBEsol": -1.75, "RPBE": -1.67}, "at_this_coverage": {"r²SCAN": {"J_m2": -0.42, "percent_of_the_clean_work": -8.8}}, "agreement": "The methods agree on the sign. In r²SCAN, PBEsol and RPBE it lowers the work of this parting, which may not be the easiest. They span 0.08 eV, or 5% of the largest."}, "with_the_guest_left_where_that_cut_finds_it": {"form": "added, 0.6 Å beyond the outermost plane of a face that ends in Ta", "r²SCAN": {"guest_to_neighbours_A": {"Ta": [1.91, 1.96], "N": [2.41, 2.48, 2.67]}, "largest_move_of_the_host_A": 0.06, "guest_Bader_charge_e": -0.53, "change_in_work_function_eV": 0.0, "segregation_energy_eV": -1.75}, "change_in_work_of_separation_eV_per_guest": {"r²SCAN": -1.59, "PBEsol": -1.61, "RPBE": -1.57}, "at_this_coverage": {"r²SCAN": {"J_m2": -0.39, "percent_of_the_clean_work": -8.1}}, "agreement": "The methods agree on the sign. In r²SCAN, PBEsol and RPBE it lowers the work of this parting, which isn't the easiest. They span 0.04 eV, or 2% of the largest."}, "notes_on_the_results": {"doubts": ["In r²SCAN, on the faces, the cell without the guest is magnetic, which may be an artefact."]}}, "structure": {"about": "The lowest form at the boundary, relaxed in r²SCAN, in Å, from the guest outwards. The boundary is normal to z.", "cell": [[5.086, 6.474, 0.0], [-5.086, 6.474, 0.0], [0.0, 0.0, 29.35]], "atoms": "H 0.00 0.00 0.00; Ta -0.43 -0.10 -1.71; Ta -0.88 -0.75 1.36; Ta 1.80 -0.07 0.04; N 0.67 1.91 -0.81; N 0.86 0.55 1.99; N -1.72 1.26 0.76; N 0.84 -1.98 0.74; N -1.90 -1.37 -0.82; N 0.48 -1.99 -2.34; Ta -0.81 3.14 0.04; Ta 1.69 2.50 1.29; Ta -0.86 1.82 2.64; Ta -3.34 -0.09 0.04; N -2.06 1.25 -2.34; Ta -0.80 -3.32 0.03; Ta 1.69 -1.42 2.63; N 3.22 -1.36 -0.79; N 0.47 0.53 -3.57; N 3.39 1.25 0.73; Ta 2.18 -0.75 -2.89; N -1.70 -0.14 3.29; N -1.70 -2.70 1.97; Ta -0.37 2.50 -2.89; N 3.02 1.25 -2.33; Ta 2.13 3.15 -1.64; Ta -2.92 -0.74 -2.90; Ta 2.13 -3.33 -1.64; Ta 1.69 1.16 3.94; Ta -0.36 -1.43 -4.24; Ta 4.25 -0.75 1.30; Ta 1.69 -3.98 1.29; Ta -3.41 -1.43 2.63; Ta -0.86 -2.09 3.94; N -1.70 3.78 1.97; N 0.84 3.11 3.28; N 0.85 4.49 0.74; N -4.24 0.54 1.96; N 0.67 -4.60 -0.79; N 3.38 -0.13 3.28; N 0.84 -0.80 4.59; N 0.84 -3.36 3.28; N -2.07 -2.71 -3.56; Ta -0.37 -3.98 -2.89; Ta 4.68 -0.09 -1.64; Ta 2.18 1.81 -4.22; N 0.48 4.49 -2.34; N -2.06 -0.13 -4.88; Ta -3.41 1.15 3.94; Ta -0.86 0.49 5.25; Ta -0.86 -4.66 2.63; Ta -2.90 1.81 -4.22; N -1.71 2.44 4.59; N -2.07 3.77 -3.55; Ta -0.36 1.15 -5.53; N 3.02 -0.13 -4.87; N 0.48 3.11 -4.88; N -4.61 0.53 -3.55; N 0.48 -3.37 -4.88; Ta -0.86 4.39 3.94; Ta 1.69 -2.75 5.24; N 0.84 1.77 5.90; N 0.49 -0.80 -6.18; Ta 2.18 -2.09 -5.53; N -4.25 -0.79 4.59; N -1.70 -1.47 5.90; N -1.70 -4.03 4.59; Ta -2.90 -2.09 -5.53; Ta -0.36 5.05 -4.22; Ta 1.68 3.72 5.24; Ta 4.23 0.49 5.24; Ta 1.69 -0.18 6.55; N 3.38 -1.47 5.90; N -2.06 2.44 -6.18; Ta 2.18 0.48 -6.84; Ta -0.86 3.06 6.55; N 3.03 2.44 -6.18; Ta -0.36 -2.75 -6.84; Ta -3.40 -0.18 6.55; Ta -0.86 -3.42 6.55; Ta -2.91 0.48 -6.84; N -1.71 1.11 7.20; N 0.84 -2.13 7.20; N 0.84 -4.70 5.89; Ta -0.36 -5.32 -5.53; N 0.49 1.77 -7.49; Ta -0.36 3.72 -6.84; N -2.06 -1.47 -7.49; Ta -0.86 -0.85 7.86; N 3.38 1.11 7.20; Ta -0.36 -0.18 -8.14; N 3.03 -1.47 -7.49; Ta 1.69 2.39 7.86; N 0.49 5.68 -6.18; N 0.84 4.34 7.20; N 0.84 0.44 8.51; N 0.49 -4.71 -7.49; Ta 4.23 -0.85 7.86; Ta 2.18 3.06 -8.14; Ta 1.69 -4.08 7.86; N 0.49 -2.13 -8.80; Ta 2.18 -3.42 -8.14; N -2.06 1.11 -8.80; N -1.70 -2.80 8.51; Ta -0.86 1.72 9.17; N 3.03 1.11 -8.80; Ta 4.72 -0.18 -8.14; N -1.70 3.67 8.51; Ta 1.69 -1.51 9.17; N -4.25 0.44 8.51; Ta 2.18 -0.85 -9.45; Ta -0.36 2.39 -9.45; N 0.49 4.34 -8.80; Ta -3.40 -1.51 9.17; Ta -2.91 -0.85 -9.45; N -1.70 -0.23 9.81; N 0.49 0.43 -10.10; N 0.84 3.01 9.81; Ta -0.36 -4.08 -9.45; Ta -0.86 -4.75 9.17; N 3.38 -0.23 9.81; N 0.84 -3.47 9.81; Ta 1.68 1.06 10.47; N -2.06 -2.80 -10.10; Ta -0.86 -2.17 10.47; Ta -0.36 -1.51 -10.76; N -2.06 3.67 -10.10; Ta -3.40 1.06 10.47; N -4.60 0.43 -10.10; Ta 2.18 1.72 -10.76; N 0.85 -0.90 11.13; Ta -2.90 1.72 -10.76; Ta -0.86 4.30 10.47; N -1.70 2.34 11.13; N -2.06 -0.23 -11.41; N 3.03 -0.23 -11.41; N 0.48 3.01 -11.41; Ta -0.85 0.38 11.80; Ta -0.36 4.96 -10.76; N 0.48 -3.47 -11.41; N -4.24 -0.90 11.13; N -1.70 -4.13 11.13; Ta -0.36 1.06 -12.06; Ta 1.69 -2.85 11.80; Ta 2.18 -2.17 -12.06; Ta 1.69 3.62 11.80; N 0.85 1.62 12.36; Ta 4.24 0.38 11.80; N -1.69 -1.61 12.36; Ta -2.90 -2.17 -12.06; N 0.48 -0.90 -12.73; N 3.39 -1.61 12.36; N -2.07 2.34 -12.73; Ta 1.74 -0.27 13.05; Ta -0.36 -5.41 -12.06; N 3.02 2.34 -12.73; N 0.85 -4.85 12.36; Ta -0.80 2.97 13.05; Ta -3.34 -0.27 13.05; Ta -0.80 -3.51 13.05; Ta 2.17 0.38 -13.40; Ta -0.37 -2.85 -13.40; Ta -2.91 0.38 -13.40; Ta -0.37 3.62 -13.40; N 0.48 5.58 -12.73; N -1.88 1.00 13.88; N 0.48 1.62 -13.95; N 0.66 -2.24 13.88; N -2.07 -1.61 -13.95; N 3.21 1.00 13.88; N 3.02 -1.61 -13.95; N 0.66 4.24 13.88; Ta -0.42 -0.27 -14.64; N 0.48 -4.85 -13.95; Ta 2.12 2.97 -14.64; Ta 2.12 -3.51 -14.64; Ta 4.67 -0.27 -14.64"}, "run_times": ["relaxations with the learned potential PET-MAD, which propose the guest's sites, 4 runs (128 to 176 atoms): 137 to 347 s each on 16 vCPUs (AMD EPYC, Intel Xeon).", "r²SCAN relaxation, 2 runs (128 to 129 atoms): 194 to 222 s each on 8 vCPUs (AMD EPYC).", "r²SCAN single point, with a search for lower electronic states, in the DFT code, 3 runs (128 to 176 atoms): 44 to 211 s each on one H200.", "r²SCAN single point, with a search for lower electronic states, in the DFT code, 5 runs (129 to 177 atoms): 582 to 1,602 s each on 16 vCPUs (AMD EPYC).", "PBEsol stresses of the perfect crystal, for its lattice, in the DFT code (2 atoms): 7 s on 16 vCPUs (AMD EPYC).", "PBEsol single point, with a search for lower electronic states, in the DFT code, 2 runs (129 to 177 atoms): 317 to 717 s each on 16 vCPUs (AMD EPYC).", "PBEsol single point, with a search for lower electronic states, in the DFT code, 3 runs (128 to 176 atoms): 30 to 56 s each on one H200.", "RPBE stresses of the perfect crystal, for its lattice, in the DFT code (2 atoms): 10 s on 16 vCPUs (AMD EPYC).", "RPBE single point, with a search for lower electronic states, in the DFT code, 2 runs (129 to 177 atoms): 399 to 1,164 s each on 16 vCPUs (Intel Xeon).", "RPBE single point, with a search for lower electronic states, in the DFT code, 2 runs (128 to 176 atoms): 25 to 75 s each on one H200.", "r²SCAN relaxation, in which at least one calculation stopped for want of memory, 7 runs: 189 to 451 s each on 8 vCPUs (AMD EPYC, Intel Xeon).", "r²SCAN relaxation, 7 runs (176 to 177 atoms): 242 to 724 s each on 16 vCPUs (AMD EPYC, AMD EPYC 9755, Intel Xeon).", "RPBE single point, with a search for lower electronic states, in the DFT code, 3 runs (176 to 177 atoms): 33 to 67 s each on one H100.", "r²SCAN relaxation (176 atoms): 93 s on one H200.", "r²SCAN relaxation, in which at least one calculation stopped for want of memory, 3 runs: 791 to 960 s each on 16 vCPUs (Intel Xeon).", "r²SCAN relaxation, 2 runs (177 atoms): 1,943 to 3,219 s each on 32 vCPUs (AMD EPYC).", "r²SCAN relaxation, in which at least one calculation stopped for want of memory: 2,472 s on 32 vCPUs (AMD EPYC).", "r²SCAN relaxation, 3 runs (176 to 177 atoms): 71 to 116 s each on one H100.", "r²SCAN single point, with a search for lower electronic states, in the DFT code, 2 runs (177 atoms): 239 to 406 s each on one H100.", "PBEsol single point, with a search for lower electronic states, in the DFT code, 2 runs (177 atoms): 52 to 59 s each on one H100."]}